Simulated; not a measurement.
{"formula": "AuInS", "space_group": "P2_1/c", "property": "point defect", "of": {"defect": "interstitial S"}, "method": {"name": "r²SCAN supercell at one k-point, searched from several starting structures in PBEsol, corrected for its size, and set against HSE06's band edges", "program": "VASP 6.6.1, with our DFT code for the band edges and the permittivity, and pydefect 0.10.1 for the correction"}, "notes": ["Charges from 0 to −2 were calculated, in a supercell of 48 atoms whose images lie 9.9 Å apart. There, at one mean-value k-point, away from Γ, VASP relaxed nine defect structures with PBEsol, and then, with r²SCAN, the best at each charge that the defect held. A relaxation stops, often at its first step in the second functional, once it is predicted to gain under 4 meV more in the first or 8 meV in the second, and that gain is counted. One that runs out of steps may have up to 50 meV left. The size correction (after Kumagai and Oba) uses a static permittivity of 12 to 25 by axis.", "The remaining notes are on the crystal's structure and ground state.", "The gap in r²SCAN is typically 20 to 30% too narrow, by our tests."], "caution": "Some of these results are doubtful; see the notes after them.", "structure": {"cell": {"a": 6.608, "b": 6.419, "c": 7.206, "beta": 114.58}, "sites": [["Au", "4e", 0.2342, 0.2417, 0.2561], ["In", "4e", 0.3674, 0.6139, 0.1963], ["S", "4e", 0.1397, 0.6263, 0.8017]], "relaxed_in": "r²SCAN", "starting_structure": "a calculated one from the Alexandria database"}, "values": {"host_band_gap_eV": 1.39, "stable_charges": [0], "further_charges_may_be_stable": true, "transition_levels": [], "formation_energy_with_fermi_level_at_valence_band_top_eV": {"0": 1.72, "-1": 3.95, "-2": 5.42}, "formation_energy_with_fermi_level_in_mid_gap_eV": 1.72, "growth_for_these_energies": {"favours_the_defect": "most", "chemical_potentials_from_elements_at_0_K_eV": {"S": -0.91}, "in_equilibrium_with": ["the phases into which the crystal would decompose, in its place", "solid AuIn from our own calculations", "solid Au₁₀In₃ from the Materials Project", "solid In₂S₃ from the Materials Project"]}}, "ground_state": {"method": "r²SCAN", "program": "our DFT code", "energy_above_hull_meV_per_atom": 42, "magnetic_order": "none"}, "notes_on_the_results": {"notes": ["Aligned by the mean electrostatic potential, HSE06's valence-band top lies 0.21 eV below r²SCAN's, and its conduction-band bottom 0.05 eV above r²SCAN's, whose gap is 1.13 eV with the supercell's settings. These values leave out spin–orbit coupling, which hardly changes the ground state's gap. Unless it is said below, a deep level stays put while those edges move, so its depth changes by that edge's shift.", "The defect is neutral at every Fermi level, with no level in the gap.", "At a charge of 0, it has 1 Au at 2.37 Å and 2 In at 2.44 to 2.47 Å, and one Au atom has moved 1.6 Å away from it.", "These energies put the crystal 42 meV per atom above its competing phases of other formulas, so it is taken as level with them, which narrows the chemical potentials' range or fixes them. From its element at 0 K, whatever else that would form, it costs 0.91 eV less.", "No run was made at a positive charge, since the search stops where PBEsol shows no level of the defect's own for more holes, so such a state isn't ruled out.", "At a charge of −1, where it isn't stable, the last carriers may be the band's own, which only so small a cell holds near the defect. Only its likeliest places were calculated, so a lower one may have been missed. Only the nearest neighbours are listed, so longer bonds may be left out."], "on_the_method": {"known_error": "This sort of defect wasn't checked systematically, but donors' levels deeper than 0.1 eV were 0.4 eV from measured ones on average, and anion vacancies' 0.6 eV; formation energies were 0.5 eV off for Schottky and Frenkel pairs, nearly all in halides, and a like calculation of neutral oxygen vacancies was 0.8 eV off."}}, "run_times": {"this_property": ["Our DFT code, r²SCAN single point (12 atoms, 36 k-points): 12 s on 4 vCPUs (Intel Xeon).", "Our DFT code, HSE06 single point with band energies (12 atoms, 64 k-points, bands at 7 k-points): 3.3 min on 16 vCPUs (AMD EPYC).", "Our DFT code, r²SCAN single point with band energies (12 atoms, 80 k-points, bands at 4 k-points): 20 s on 4 vCPUs (Intel Xeon).", "Our DFT code, r²SCAN DFPT Γ-point phonons, permittivity and Born charges with their ground state (12 atoms, 90 k-points, 7×7×7 k-mesh for the density and further k-points of its own for the field's response): 2.1 min on 16 vCPUs (AMD EPYC).", "pydefect, finite-size charge corrections, 6 runs: 1 to 2 s each on 4 vCPUs (AMD EPYC), summing to 8 s.", "Its runs, timed or not, include those on the perfect crystal, and any on an element, but not those behind its hull of competing phases."]}}